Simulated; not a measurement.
{"formula": "Cs2CeCu3F12", "space_group": "R-3m", "property": "relaxed structure and formation energy", "method": {"name": "r²SCAN+U (U = 3 eV on Cu)", "program": "dft", "known_error": "On oxides, oxysalts and halides of mono- and divalent Cu in our tests, each left out of the fit of its elements' energies, it missed measured formation enthalpies by 0.02 eV per atom on average."}, "notes": ["A learned potential took the relaxation's first steps, and DFT finished it. No distortion of lower symmetry was looked for, except any that an order of spins or orbitals brings, so the crystal may be unstable against one.", "The hull is built from a list of measured and predicted phases of these elements, in the same method. Most of those were relaxed by a learned potential and then loosely by DFT, which in a few left the potential's cell as it was.", "The energies of the metals with a U, and of O₂, F₂ and Cl₂, each have a shift that is fitted to measured formation enthalpies.", "A label such as F1 counts that element's sites, in the structure's order.", "The formation energy is relative to bcc Cs, fcc Ce, Cu's fitted energy and F₂'s fitted energy.", "Our list of phases has no other structure of this formula, so none was compared.", "A non-collinear magnetic order, of which none was calculated, may be lower.", "In our tests on five chlorides and bromides, the gap in r²SCAN with a U was up to 1.5 eV too narrow. We have tested no fluoride, whose gap may be several eV too narrow.", "r²SCAN+U can choose the wrong magnetic order, or give one to a crystal that really has none."], "caution": "Some of these results are doubtful; see the notes after them.", "structure": {"cell": {"a": 7.245, "c": 20.397}, "sites": [["Cs", "6c", 0, 0, 0.3988], ["Ce", "3a", 0, 0, 0], ["Cu", "9d", 0.5, 0, 0.5], ["F", "18h", 0.1291, 0.8709, 0.1709], ["F", "18h", 0.1486, 0.8514, 0.9456]], "relaxed_in": "r²SCAN+U (U = 3 eV on Cu)", "before_relaxation": {"source": "a calculated one from the Alexandria database", "space_group": "R-3m", "cell": {"a": 7.329, "c": 20.722}, "sites": [["Cs", "6c", 0, 0, 0.3969], ["Ce", "3a", 0, 0, 0], ["Cu", "9d", 0.5, 0, 0.5], ["F", "18h", 0.1308, 0.8692, 0.1731], ["F", "18h", 0.1467, 0.8533, 0.9456]]}}, "values": {"formation_energy_eV_per_atom": -2.753, "energy_above_hull_meV_per_atom": 20, "band_gap_eV": 1.78, "gap_is_direct": true, "least_direct_gap_eV": 1.78, "density_g_per_cm3": 4.43, "volume_Å3_per_atom": 17.17, "magnetic_order": "ferrimagnetic", "kind_of_order_is_decided_in_this_method": true, "net_moment_μB_per_formula_unit": 1.0, "dimensions_of_bonding": 3, "is_polar": false, "nearest_neighbours_Å": {"Cu–F": 1.9, "Ce–F": 2.17, "Cs–F": 3.24}, "neighbours": {"Cs": "15 F at 3.24 to 3.64 Å", "Ce": "6 F at 2.17 Å [CeF₆ octahedron, angles 84 to 96°]", "Cu": "6 F (4 at 1.90 and 2 at 2.30 Å) [CuF₆ octahedron, uneven bonds, angles 85 to 95°]", "F1": "2 Cu at 1.90 Å (144° apart) and 2 Cs at 3.24 and 3.35 Å", "F2": "1 Ce at 2.17 Å, 1 Cu at 2.30 Å and 3 Cs (1 at 3.37 and 2 at 3.64 Å)"}, "shortest_distances_of_other_pairs_Å": {"Cu–Cu": 3.62, "Ce–Cu": 3.99}, "lowest_mixture_of_other_formulas": [{"formula": "CsCu2F5", "space_group": "P2_1/c", "share_of_atoms": 0.444, "formation_energy_eV_per_atom": -2.2}, {"formula": "CsCeF5", "space_group": "P2_1/c", "share_of_atoms": 0.389, "formation_energy_eV_per_atom": -3.81, "structure_is_from": "the Materials Project"}, {"formula": "CuF2", "space_group": "P2_1/c", "share_of_atoms": 0.167, "formation_energy_eV_per_atom": -1.878, "structure_is_from": "the Materials Project"}], "energy_above_that_mixture_meV_per_atom": 20}, "notes_on_the_results": {"notes": ["Through its 6 F, Ce shares corners with 6 Cu. Through its 6 F, Cu shares corners with 2 Ce and 4 Cu (Cu–F–Cu 144°). That count leaves out Cs.", "In its magnetic order, a distortion shifts atoms by up to 0.02 Å, which is averaged out in the structure that is given.", "Occupations of the d shells' natural orbitals, out of 1 for each spin, with U = 3 eV on Cu: Cu, majority 1.00 × 2, 0.99 × 3 and minority 1.00 × 2, 0.99, 0.98, 0.21.", "The electrons with a U may settle in several states, and this is the lowest that a search found in this cell.", "The band gap is direct, at the zone-boundary point k = (0, 0, 1.5). Both edges of the gap belong to the minority spin. The conduction bands are as low at Γ, to within 0.01 eV. Here k is in the reciprocal axes of the conventional cell."]}, "run_times": {"relaxation_and_ground_state": ["The learned potential PET-MAD, first guess at the structure, which DFT may not use (18 atoms): 12 s on 4 vCPUs (AMD EPYC).", "r²SCAN+U single point, 10 runs: from 19 s (18 atoms, 25 k-points, light settings) to 2.2 min (18 atoms, 50 k-points, spin-polarised) on 4 vCPUs (Intel Xeon), summing to 8.1 min.", "r²SCAN+U single point, 6 runs (spin-polarised): from 25 s (36 atoms, 16 k-points, light settings) to 68 s (36 atoms, 18 k-points, light settings) on 16 vCPUs, summing to 4.7 min.", "r²SCAN+U search for the lowest filling of the orbitals, 2 runs (18 atoms, 2×2×2 k-mesh, spin-polarised, light settings): 41 to 64 s each on 4 vCPUs (Intel Xeon).", "r²SCAN+U relaxation, 3 runs (spin-polarised): from 1.9 min (18 atoms, 50 k-points, 5 steps) to 3.5 min (36 atoms, 18 k-points, 5 steps) on 16 vCPUs (Intel Xeon), summing to 7.3 min.", "r²SCAN+U single point with band energies, 3 runs (18 atoms, 128 k-points, spin-polarised): from 38 s (bands at 30 k-points) to 76 s (bands at 75 k-points) on 16 vCPUs, summing to 2.8 min.", "Together these used 4.6 vCPU-hours."]}}